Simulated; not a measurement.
{"formula": "Cs3LaU2O9", "space_group": "P-3m1", "property": "effective masses", "method": {"name": "r²SCAN without spin–orbit coupling or phonons, as the bare bands' conductivity masses, averaged over each edge's carriers at 300 K", "program": "The DFT code and BoltzTraP2 26.3.1"}, "notes": ["A carrier's mass is the harmonic mean over directions.", "The distance to the next band is the least at one k-point, among the states within 0.1 eV of the edge.", "A density-of-states mass gives the effective density of states at 300 K, and can lie under the conductivity mass where a band isn't parabolic.", "Values are capped at 50 mₑ. A heavier mass is only rough, and the interpolation's noise can make it far too light.", "In reality an actinide's 5f bands are much changed by spin–orbit coupling and by correlation, which are left out, so the figures for any edge that is made of them are only a rough guide.", "The remaining notes are on the crystal's structure and ground state.", "Where empty 5f levels set the gap, that in r²SCAN can be far narrower than a hybrid functional's, and we haven't tested it against measurement.", "With spin–orbit coupling a gap in r²SCAN is usually too narrow, so it needn't be nearer the real one than the gap without."], "caution": "Some of these results are doubtful; see the notes after them.", "values": {"electron_mass_mₑ": "over 50", "electron_masses_by_direction_mₑ": {"in the ab plane": "over 50", "along c": "over 50"}, "electron_density_of_states_mass_mₑ": 32, "effective_density_of_conduction_states_at_300_K_per_cm3": 4.6e+21, "conduction_bottom_at": "A", "distance_to_the_next_conduction_band_eV": 0.0, "hole_mass_mₑ": 1.2, "hole_masses_by_direction_mₑ": {"in the ab plane": 1.2, "along c": 1.2}, "hole_density_of_states_mass_mₑ": 2.3, "effective_density_of_valence_states_at_300_K_per_cm3": 8.6e+19, "valence_top_at": "Γ", "distance_to_the_next_valence_band_eV": 0.0}, "structure": {"cell": {"a": 6.305, "c": 7.726}, "sites": [["Cs", "1a", 0, 0, 0], ["Cs", "2d", "1/3", "2/3", 0.3381], ["La", "1b", 0, 0, 0.5], ["U", "2d", "1/3", "2/3", 0.8408], ["O", "3e", 0.5, 0, 0], ["O", "6i", 0.1814, 0.8186, 0.688]], "relaxed_in": "r²SCAN", "starting_structure": "a calculated one from the Alexandria database"}, "ground_state": {"method": "r²SCAN", "program": "dft", "energy_above_hull_meV_per_atom": 60, "magnetic_order": "none"}, "notes_on_the_results": {"notes": ["Electrons, whose edge lies at A: 170 mₑ in the ab plane and 61 along c, with a harmonic mean of 110. Their density-of-states mass, with all bands and valleys, is 32.2 mₑ. At the edge's own wavevector, the next band lies 0.04 eV higher. Among the states within 0.1 eV of the edge, that vertical distance falls to zero.", "Two bands meet at the valence top, to within 5 meV."], "on_the_method": {"known_error": "We have no test on bands as narrow as its electrons', whose masses depend strongly on the functional, and whose real carriers often hop as small polarons."}}, "run_times": {"this_property": ["r²SCAN single point with band energies (15 atoms, 36 k-points, bands at 31 k-points): 20 s on 4 vCPUs (Intel Xeon).", "r²SCAN single point with band energies, 4 runs (15 atoms, 36 k-points): from 17 s (bands at 118 k-points) to 33 s (bands at 171 k-points) on 16 vCPUs (Intel Xeon), summing to 99 s.", "BoltzTraP2, band interpolation and Boltzmann transport (15 atoms, 10 bands, 280 irreducible k-points): 8 s on 4 vCPUs (AMD EPYC).", "Together these used 28 vCPU-minutes."]}}